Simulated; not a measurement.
{"formula": "C2H6N4S", "space_group": "C2/c", "property": "spin–orbit splittings at the band edges", "method": {"name": "r²SCAN with spin–orbit coupling", "program": "dft", "known_error": "In our tests on 11 semiconductors with no atom heavier than tellurium, r²SCAN's split-off energies were typically 5% under the measured ones (in Carrier and Wei, arXiv:cond-mat/0403409), while its gaps are usually too narrow, and its spin splittings have had only one test against measurement (Sakano et al., arXiv:1205.3005)."}, "notes": ["The bands, and so the gap, were made self-consistent with spin–orbit coupling, with no atom moved.", "The crystal has an inversion, which with time reversal keeps every level twofold, so no band's spins are split.", "Coordinates of k are in the reciprocal axes of the conventional cell.", "The remaining notes are on the crystal's structure and ground state.", "In a crystal of molecules, the gap in r²SCAN+rVV10 was typically 35 to 45% narrower than by G₀W₀ in our tests."], "values": {"r²SCAN_gap_without_the_coupling_eV": 3.41, "r²SCAN_gap_with_the_coupling_eV": 3.4, "valence_top_at": "near k = (1, 0.39, 0)", "conduction_bottom_at": "zone-boundary point k = (1, 0, 0)", "valence_spin_splitting_meV": 0, "valence_spin_splitting_coefficient_α_eV_Å": 0, "conduction_spin_splitting_meV": 0, "conduction_spin_splitting_coefficient_α_eV_Å": 0}, "structure": {"cell": {"a": 13.436, "b": 5.314, "c": 13.514, "beta": 94.47}, "sites": [["C", "8f", 0.1604, -0.0041, 0.0879], ["C", "8f", 0.1873, 0.2846, 0.3647], ["H", "8f", 0.0419, 0.1676, 0.3349], ["H", "8f", 0.0491, 0.1986, 0.0156], ["H", "8f", 0.0577, 0.4829, 0.3686], ["H", "8f", 0.1689, 0.2904, 0.9893], ["H", "8f", 0.1793, 0.0606, 0.7992], ["H", "8f", 0.2007, 0.455, 0.6581], ["N", "8f", 0.088, 0.3159, 0.3522], ["N", "8f", 0.1236, 0.1848, 0.031], ["N", "8f", 0.2239, 0.0632, 0.3393], ["N", "8f", 0.2399, 0.4769, 0.4061], ["S", "8f", 0.0755, 0.1786, 0.6502]], "relaxed_in": "r²SCAN+rVV10", "starting_structure": "a measured one from the Crystallography Open Database"}, "ground_state": {"method": "r²SCAN+rVV10", "program": "dft", "energy_above_hull_meV_per_atom": 34, "magnetic_order": "none"}, "notes_on_the_results": {"notes": ["Without the coupling, neither edge is a threefold level that lies clear of the other bands, so no split-off energy is given.", "The remaining notes are on the crystal's structure and ground state.", "Its volume ends 6% smaller than in the measured structure from which it began. The calculation leaves out thermal and zero-point expansion."]}, "run_times": {"this_property": ["r²SCAN single point, 2 runs (52 atoms): 6 s (80 k-points) and 7 s (24 k-points) on 16 vCPUs.", "r²SCAN single point with band energies, 3 runs (52 atoms, 24 k-points): from 7 s (bands at 53 k-points) to 15 s (bands at 22 k-points) on 16 vCPUs, summing to 34 s.", "r²SCAN+SOC single point with band energies (52 atoms, 24 k-points, with a search for the band edges over many further k-points): 40 s on 16 vCPUs (Intel Xeon).", "Together these used 23 vCPU-minutes."]}}